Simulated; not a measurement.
{"formula": "TlGeBrF2", "space_group": "P2_1/m", "property": "relaxed structure and formation energy", "method": {"name": "r²SCAN+rVV10", "program": "our DFT code", "known_error": "On crystals of molecules or chains in our tests, it missed measured formation enthalpies by 0.07 eV per atom and volumes by 3% on average; but in 131 F-rich crystals, r²SCAN+rVV10, mostly without a U, made every volume smaller than the measured one, by 6% on average. Its competing phases and elements may have used any of our builds. Put on one zero, their energies agreed within 0.13 meV per atom in nine of ten, but about one magnetic run in fifty ended in another state."}, "notes": ["The values with spin–orbit coupling rest on a further run, with no atom moved. All the others leave it out. In our tests on six compounds, our DFT code and VASP differed by 0.01 eV per atom on average in the coupling's effect on the formation energy.", "The hull is built from a list of measured and predicted phases of these elements, in the same method. Most of those were relaxed by a learned potential and then loosely by DFT, which in a few left the potential's cell as it was.", "Without spin–orbit coupling, which lowers free atoms of Tl, Pb, Bi and Po, the cohesive energy is too high.", "Our list of phases has no other structure of this formula, so none was compared.", "Without spin–orbit coupling, the gap in r²SCAN+rVV10 of a halide of Tl or Pb is typically about 10% too narrow.", "With spin–orbit coupling a gap in r²SCAN+rVV10 is usually too narrow, so it needn't be nearer the real one than the gap without."], "values": {"formation_energy_eV_per_atom": -1.682, "energy_above_hull_meV_per_atom": 63, "cohesive_energy_eV_per_atom": 3.62, "band_gap_eV": 3.28, "gap_is_direct": false, "least_direct_gap_eV": 3.39, "density_g_per_cm3": 5.6, "volume_Å3_per_atom": 23.42, "magnetic_order": "none", "formation_energy_with_spin_orbit_eV_per_atom": -1.642, "band_gap_with_spin_orbit_eV": 3.15, "least_direct_gap_with_spin_orbit_eV": 3.27, "dimensions_of_bonding": 1, "is_polar": false, "nearest_neighbours_Å": {"Ge–F": 1.83, "Ge–Br": 2.63, "Tl–F": 2.76}, "neighbours": {"Tl": "4 F (2 at 2.76 and 2 at 2.85 Å) and 3 Br (2 at 3.43 and 1 at 3.48 Å) [1 more Br at 3.76 Å]", "Ge": "2 F at 1.83 Å (91° apart) and 2 Br at 2.63 and 3.18 Å [GeF₂Br trigonal pyramid; 2 more Br at 3.76 Å]", "Br": "2 Ge at 2.63 and 3.18 Å and 3 Tl (2 at 3.43 and 1 at 3.48 Å)", "F": "1 Ge at 1.83 Å and 2 Tl at 2.76 and 2.85 Å"}, "shortest_distances_of_other_pairs_Å": {"Ge–Ge": 3.62, "Tl–Ge": 3.7}, "lowest_mixture_of_other_formulas": [{"formula": "Tl2GeF6", "space_group": "P-3m1", "share_of_atoms": 0.6, "formation_energy_eV_per_atom": -2.491, "structure_is_from": "the Materials Project"}, {"formula": "TlGeBr3", "space_group": "P2_12_12_1", "share_of_atoms": 0.333, "formation_energy_eV_per_atom": -0.75, "structure_is_by_analogy": true}, {"formula": "Ge", "share_of_atoms": 0.067}], "energy_above_that_mixture_meV_per_atom": 63}, "structure": {"cell": {"a": 5.772, "b": 6.136, "c": 7.239, "beta": 114.04}, "sites": [["Tl", "2e", 0.1815, 0.25, 0.3453], ["Ge", "2e", 0.3315, 0.25, 0.8947], ["Br", "2e", 0.7559, 0.25, 0.8404], ["F", "4f", 0.2077, 0.0367, 0.7027]], "relaxed_in": "r²SCAN+rVV10", "before_relaxation": {"source": "a calculated one, made by putting other elements into a structure from the Materials Project or the Crystallography Open Database and relaxing it with the learned potential PET-OMat", "space_group": "P2_1/m", "cell": {"a": 5.919, "b": 6.274, "c": 7.712, "beta": 106.78}, "sites": [["Tl", "2e", 0.1342, 0.25, 0.3231], ["Ge", "2e", 0.3115, 0.25, 0.8575], ["Br", "2e", 0.7609, 0.25, 0.8634], ["F", "4f", 0.2283, 0.0377, 0.6794]]}}, "notes_on_the_results": {"notes": ["DFT reaches this structure both by itself and after a learned potential has taken the relaxation's first steps. No distortion of lower symmetry was looked for, except any that an order of spins or orbitals brings, so the crystal may be unstable against one.", "Through its 3 Br and 4 F, Tl shares edges with 4 Tl and 3 Ge, and corners with 2 Tl and 4 Ge. Through its 2 Br and 2 F, Ge shares edges with 3 Tl, and corners with 4 Tl and 2 Ge (Ge–Br–Ge 166°).", "The strongest bonds, judged by their lengths, form chains, and the shortest contact between those is Ge–Br at 3.18 Å.", "The formation energy is relative to hcp Tl, diamond Ge, solid Br₂ and F₂ molecules.", "No moments survive from a start with parallel spins.", "The band gap is indirect, from the zone-boundary point k = (0.5, 0, 0) to a point near k = (0.37, 0.01, 0.12). At their nearest, the two edges' k-points lie 0.15 Å⁻¹ apart. The least direct gap lies at a point near k = (0.42, 0.01, 0.07). Here k is in the reciprocal axes of the conventional cell."]}, "run_times": {"relaxation_and_ground_state": ["Our DFT code, r²SCAN+rVV10 single point, 3 runs (10 atoms): from 3 s (30 k-points) to 12 s (36 k-points, spin-polarised) on 4 vCPUs (AMD EPYC), summing to 22 s.", "Our DFT code, r²SCAN+rVV10 relaxation, 2 runs (10 atoms): 8 s (36 k-points, 11 steps) and 10 s (160 k-points, 2 steps) on 16 vCPUs.", "Our DFT code, r²SCAN+rVV10 relaxation, 2 runs (10 atoms): 8 s (24 k-points, 7 steps) and 8 s (30 k-points, 6 steps) on 4 vCPUs (AMD EPYC).", "Our DFT code, r²SCAN+rVV10 single point with band energies (10 atoms, 48 k-points, bands at 114 k-points): 9 s on 16 vCPUs (Intel Xeon).", "Our DFT code, r²SCAN+rVV10 single point with band energies, 2 runs (10 atoms, 48 k-points): 8 s (bands at 27 k-points) and 9 s (bands at 42 k-points) on 4 vCPUs (AMD EPYC).", "Our DFT code, r²SCAN+rVV10+SOC single point with band energies, 2 runs (10 atoms, 30 k-points): 9 s (bands at 14 k-points) and 12 s (with a search for the band edges over many further k-points) on 16 vCPUs (Intel Xeon).", "Together these used 16 vCPU-minutes."]}}